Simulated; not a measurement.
{"formula": "CuGaO2", "space_group": "R-3m", "property": "the electronic and static permittivities, Born charges and optical vibrations at Γ", "method": {"name": "the dielectric response, starting from the crystal as relaxed in PBE+D3", "program": "our DFT code", "run_in": "PBE+D3", "as_run": ["Our DFT code calculated the response to a field and the vibrations at Γ by perturbation theory in PBE+D3, for the relaxed crystal."], "by_quantity": ["birefringence: PBE+D3, of the electrons alone, at long wavelengths; in size", "refractive index: PBE+D3, of the electrons alone, at long wavelengths"], "in_general": "Perturbation theory gives the electronic permittivity and, except in most magnets, the Born charges. Where it can't take the ground state's functional, another stands in. Harmonic vibrations give the ions' part. Against measurements, r²SCAN's electronic permittivity was typically 5% off (HSE06's 2%), at worst 31% high or 66% low, and the top frequency 3%. Across 120 crystals, r²SCAN's static permittivity was typically 4% off below 20, and 21% above. Our DFT code gives the electrons' response and force constants. A repeat uses VASP. Our own scripts take slopes where runs give only forces or Berry phases, impose symmetry and sum rules, find the modes, and apply Gonze and Lee's formulas."}, "notes": ["Our DFT code calculated the response to a field and the vibrations at Γ by perturbation theory in PBE+D3, for the relaxed crystal."], "values": {"electronic_permittivity": 5.92, "static_permittivity": 10.5, "refractive_index": 2.434, "birefringence": 0.284, "lowest_optical_vibration_at_Γ_in_cm⁻¹": 127, "highest_vibration_at_Γ_without_the_longitudinal_shift_in_cm⁻¹": 696, "highest_vibration_at_Γ_with_the_longitudinal_shift_in_cm⁻¹": 727}, "structure": {"cell": {"a": 2.986, "c": 17.256}, "sites": [["Cu", "3a", 0, 0, 0], ["Ga", "3b", 0, 0, 0.5], ["O", "6c", 0, 0, 0.1076]], "relaxed_in": "PBE+D3", "starting_structure": "a calculated one from the Materials Project"}, "notes_on_the_results": {"notes": ["Electronic permittivity ε∞, with the ions held: 6.38 in the plane of a and b and 5.02 along c, with a mean of 5.92. Well below the gap and above the vibrations, the mean gives a refractive index of 2.434, and the birefringence is 0.284, with the lower index for a field along c.", "Born charges in e, as means over directions: Cu +0.99 (principal values +0.68, +0.68 and +1.60), Ga +3.22 (principal values +2.77, +3.44 and +3.44), O −2.10.", "Static permittivity, with the ions free and the cell held: 12.0 in the plane of a and b and 7.50 along c, with a mean of 10.5. Of the 4.57 that the ions add to the mean, 3.73 comes from the vibration at 374 cm⁻¹ (kinetic energy 76% O and 23% Ga) and 0.72 from that at 607 cm⁻¹ (79% O and 15% Cu). The lowest vibration that adds 0.1 or more is at 339 cm⁻¹ (52% Ga and 46% Cu), and adds 0.11. The polar vibrations' mean frequency, weighted by what each adds and taken over inverse squares, is 393 cm⁻¹.", "Optical vibrations at Γ, without the longitudinal shift, in cm⁻¹: 127* (×2), 339*, 355 (×2), 374* (×2), 607*, 696. Those marked * are infrared-active. The lowest one's kinetic energy is 60% Cu and 35% Ga, and the highest one's 100% O. With the field that a long polar wave brings, the highest frequency in any direction is 727 cm⁻¹, and that vibration's kinetic energy is 81% O and 11% Cu."]}, "run_times": {"this_calculation": ["Our DFT code, PBE+D3 DFPT Γ-point phonons, permittivity and Born charges with their ground state (4 atoms, 432 k-points, 576-point k-mesh for the field's response in a reduced basis): 66 s on 4 vCPUs (AMD EPYC)."]}}